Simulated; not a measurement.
{"formula": "Na2PbReCl8", "space_group": "P2/m", "property": "band gap", "method": {"name": "HSE06, without phonons or spin–orbit coupling", "program": "dft", "known_error": "In our one test on a magnet of a 4d or 5d metal HSE06's gap was about 2 eV wider than the measured one, and in 44 magnetic insulators of 3d metals it missed by 0.7 eV on average."}, "notes": ["Whether the gap is direct is judged in the zone of the magnetic cell, which is twice as large as the crystal's primitive cell and folds its bands.", "Spin–orbit coupling, which is left out, may change this gap.", "The remaining notes are on the crystal's structure and ground state.", "The magnetic orders were compared without spin–orbit coupling, which is strong on Re, and can change which is lowest.", "r²SCAN+rVV10 can choose the wrong magnetic order, or give one to a crystal that really has none."], "values": {"band_gap_eV": 2.33, "gap_type": "indirect", "least_direct_gap_eV": 2.37, "band_gap_with_spin_orbit_eV": null}, "structure": {"cell": {"a": 6.092, "b": 8.226, "c": 6.293, "beta": 91.12}, "sites": [["Na", "2i", 0, 0.2534, 0], ["Pb", "1g", 0.5, 0, 0.5], ["Re", "1h", 0.5, 0.5, 0.5], ["Cl", "2m", 0.2326, 0, 0.1444], ["Cl", "2n", 0.2758, 0.5, 0.1889], ["Cl", "4o", 0.2737, 0.2963, 0.6463]], "relaxed_in": "r²SCAN+rVV10", "starting_structure": "a calculated one from the Alexandria database"}, "ground_state": {"method": "r²SCAN+rVV10", "program": "dft", "energy_above_hull_meV_per_atom": 79, "band_gap_eV": 1.56, "band_gap_with_spin_orbit_eV": 1.44, "magnetic_order": "antiferromagnetic"}, "notes_on_the_results": {"notes": ["HSE06 with spin–orbit coupling isn't set up here for magnets. The change that the coupling makes in r²SCAN+rVV10 would leave a gap of 2.22 eV, but what it does to this partly filled shell there needn't hold in HSE06."]}, "run_times": {"this_property": ["HSE06 single point with band energies (24 atoms, 16 k-points, bands at 2 k-points, spin-polarised): 76 s on 32 vCPUs (Intel Xeon)."]}}